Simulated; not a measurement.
{"formula": "BiPS4", "space_group": "Ibca", "property": "the band gap in LAK, TASK, mTASK or HLE17, semilocal stand-ins for a hybrid", "method": {"name": "a meta-GGA made for gaps, starting from the crystal as relaxed in r²SCAN+rVV10", "program": "VASP 6.6.1", "settings": {"functional": "LAK"}, "run_in": "LAK", "in_general": "Each meta-GGA is self-consistent on the ground state's structure and magnetic order, without spin–orbit coupling. Against measured gaps, our mean signed errors for s–p semiconductors and for insulators over 4.5 eV were: TASK +0.1 and −0.5 eV, mTASK +0.4 and +0.5, LAK −0.2 and −2.4, HLE17 −0.3 and −1.7, and r²SCAN −0.6 and −2.5. All were low for oxides with empty d shells, and TASK averaged −0.7 in oxides and fluorides. VASP gives the levels, and our own scripts find the band edges. Any check in GPAW calls Libxc through a wrapper of our own for LAK and HLE17, and makes some of its PAW files afresh."}, "structure": {"cell": {"a": 11.058, "b": 10.6, "c": 19.535}, "sites": [["Bi", "8e", 0, 0.25, 0.1059], ["Bi", "8e", 0, 0.25, 0.3624], ["P", "8c", 0.0366, 0, 0.25], ["P", "8d", 0.25, 0.2814, 0], ["S", "16f", 0.0707, 0.0046, 0.6646], ["S", "16f", 0.0958, 0.1108, 0.4964], ["S", "16f", 0.1409, 0.1584, 0.2578], ["S", "16f", 0.2404, 0.1738, 0.0864]], "relaxed_in": "r²SCAN+rVV10", "starting_structure": "a measured one from the Crystallography Open Database"}, "values": {"band_gap_in_LAK_in_eV": 2.09, "excess_of_the_least_direct_gap_over_the_band_gap_in_LAK_in_eV": 0}, "notes_on_the_results": {"notes": ["Band gap in LAK, by VASP, on the structure that r²SCAN+rVV10 gave: 2.09 eV, direct, at the zone-boundary point k = (0, 0, 1). Here k is in the reciprocal axes of the conventional cell.", "Band gap in r²SCAN+rVV10 itself, by our DFT code in the ground state: 1.78 eV, direct, at the zone-boundary point k = (0, 0, 1)."]}, "run_times": {"this_calculation": ["VASP, LAK ground state and band-edge search (48 atoms, 12 k-points): 66 min on 16 vCPUs (Intel Xeon)."]}}